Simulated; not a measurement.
{"formula": "Y2TiAu3Al4", "space_group": "P-4m2", "property": "magnetic ground state among collinear orders", "method": {"name": "r²SCAN", "program": "dft", "known_error": "On metals with no moment on V to Ni or in an f shell in our tests, it told rightly whether a magnet has a net moment or is an antiferromagnet in 4 of 7, gave moments to 7 of 18 that have no magnetic order, and made weak magnets' moments several times too large. Its competing phases and elements may have used any of our builds. Put on one zero, their energies agreed within 0.13 meV per atom in nine of ten, but about one magnetic run in fifty ended in another state."}, "notes": ["The moments are spins alone, and a site's is that within a sphere whose radius is about 0.4 of its atom's shortest bond.", "The values with spin–orbit coupling rest on a further run, with no atom moved and the spins started along c. All the others leave it out."], "caution": "Some of these results are doubtful; see the notes after them.", "values": {"magnetic_order": "antiferromagnetic", "kind_of_order_is_decided_in_this_method": true, "net_moment_μB_per_formula_unit": 0.0, "site_moments_μB": {"Ti": [0.75, -0.75]}, "with_spin_orbit": {"sizes_of_spin_moments_μB": {"Ti": 0.76}}, "without_it_on_the_same_k_points": {"sizes_of_spin_moments_μB": {"Ti": 0.8}}, "list_of_orders": [{"order": "spins opposed in all of the Ti–Ti pairs at 4.17 Å and half at 11.24 Å", "energy_meV_per_magnetic_atom": -8.4}, {"order": "the ground state's order (spins opposed in all of the Ti–Ti pairs at 4.17 Å and none at 11.24 Å)", "energy_meV_per_magnetic_atom": -5.3}, {"order": "spins opposed in half of the Ti–Ti pairs at 4.17 Å and none at 11.24 Å (0.6 μB on Ti)", "energy_meV_per_magnetic_atom": -3.1}, {"order": "spins opposed in all of the Ti–Ti pairs at 4.17 Å and all at 11.24 Å", "energy_meV_per_magnetic_atom": -0.8}, {"order": "parallel spins (0.3 μB on Ti)", "energy_meV_per_magnetic_atom": 0}]}, "structure": {"cell": {"a": 4.183, "c": 11.212}, "sites": [["Y", "2g", 0, 0.5, 0.2496], ["Ti", "1a", 0, 0, 0], ["Au", "1b", 0.5, 0.5, 0], ["Au", "2g", 0, 0.5, 0.6339], ["Al", "1c", 0.5, 0.5, 0.5], ["Al", "1d", 0, 0, 0.5], ["Al", "2g", 0, 0.5, 0.8557]], "relaxed_in": "r²SCAN", "starting_structure": "a calculated one from the Alexandria database"}, "ground_state": {"method": "r²SCAN", "program": "dft", "energy_above_hull_meV_per_atom": 77}, "notes_on_the_results": {"notes": ["By their coarse meshes of k-points, the list's energies can be several meV off.", "Spins are opposed in all of the Ti–Ti pairs at 4.18 Å and in none at 5.92 Å. The spins form alternating (110) layers, 3.0 Å apart. DFT often gives a metal weak moments that the real one lacks, so this one's may not be real.", "This is the lowest state found from eight collinear starts. The list's distances and energies, per Ti, are from rougher runs with fewer k-points, on the structure relaxed from parallel spins. With the two compared states relaxed and with the full k-points, this state lies 10.9 meV per Ti below parallel spins. The order that is lowest in the list ends 2.9 meV per Ti above this one. The list leaves out further states, from −0.4 up."]}}